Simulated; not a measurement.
{"formula": "CuAlGeTe4", "space_group": "I-4", "property": "Seebeck coefficient against doping and temperature", "of": {"carriers": "holes"}, "method": {"name": "Boltzmann equation at a constant relaxation time, on r²SCAN's bands with spin–orbit coupling and without rVV10", "program": "The DFT code and BoltzTraP2 26.3.1", "known_error": "In our tests on 18 doped crystals with gaps under 1 eV in r²SCAN, it missed 76 measured coefficients by 24 μV/K in the median, and nine in ten by under 100."}, "notes": ["BoltzTraP2 interpolated the bands from 183 k-points that symmetry leaves distinct, and misses further points near the edges by about 1 meV.", "Each mass is that of one parabolic band with as many holes and the same conductivity or Seebeck coefficient. Those are of the holes alone, and count the undoped crystal's own among them.", "The values without an axis are for grains of all orientations side by side.", "While one sign of carrier conducts, the coefficient depends on how the relaxation time changes with energy, and not on its length. The second set of values has scattering in proportion to the density of states, which in doped crystals missed measurements by more, nearly always falling short, and sometimes had the wrong sign.", "Doping only moves the Fermi level in the static crystal's bands, which is crude at 10²¹ per cm³. Phonon drag and polarons are left out, and whether the crystal can be so doped or so heated isn't calculated.", "The remaining notes are on the crystal's structure and ground state.", "r²SCAN+rVV10 puts Cu's and Ag's filled d levels too high, so such a compound's gap is typically 0.6 to 1.1 eV too narrow, and can close.", "With spin–orbit coupling a gap in r²SCAN+rVV10 is usually too narrow, so it needn't be nearer the real one than the gap without."], "caution": "Some of these results are doubtful; see the notes after them.", "values": {"net_doping_per_cm3": [1e+18, 1e+19, 1e+20, 1e+21], "seebeck_coefficient_microvolt_per_K": {"300 K": [304, 192, 104, 44], "600 K": [42, 221, 187, 83], "900 K": [27, 90, 229, 113]}, "seebeck_coefficient_with_scattering_by_density_of_states_microvolt_per_K": {"300 K": [219, 80, 32, 14], "600 K": [-12, 92, 69, 25], "900 K": [-49, -20, 84, 37]}, "seebeck_coefficient_by_axis_microvolt_per_K": {"a": {"300 K": [309, 185, 102, 44], "600 K": [84, 236, 185, 83], "900 K": [60, 120, 231, 112]}, "c": {"300 K": [287, 215, 110, 43], "600 K": [-40, 182, 194, 83], "900 K": [-33, 31, 226, 116]}}, "conductivity_over_relaxation_time_1e18_per_ohm_m_s": {"300 K": [0.082, 0.63, 4.7, 38], "600 K": [0.49, 0.68, 4.5, 37], "900 K": [1.6, 1.7, 4.4, 34]}, "conductivity_over_relaxation_time_by_axis_1e18_per_ohm_m_s": {"a": {"300 K": [0.095, 0.72, 5.0, 40], "600 K": [0.48, 0.73, 4.8, 39], "900 K": [1.6, 1.7, 4.6, 36]}, "c": {"300 K": [0.056, 0.45, 3.9, 34], "600 K": [0.5, 0.59, 3.8, 32], "900 K": [1.7, 1.7, 3.8, 31]}}, "undoped_seebeck_coefficient_microvolt_per_K": {"300 K": 28, "600 K": 10, "900 K": 20}, "undoped_seebeck_coefficient_with_scattering_by_density_of_states_microvolt_per_K": {"300 K": 102, "600 K": -31, "900 K": -52}, "undoped_seebeck_coefficient_by_axis_microvolt_per_K": {"a": {"300 K": 100, "600 K": 54, "900 K": 52}, "c": {"300 K": -129, "600 K": -71, "900 K": -40}}, "undoped_conductivity_over_relaxation_time_1e18_per_ohm_m_s": {"300 K": 0.036, "600 K": 0.48, "900 K": 1.6}, "undoped_conductivity_over_relaxation_time_by_axis_1e18_per_ohm_m_s": {"a": {"300 K": 0.037, "600 K": 0.47, "900 K": 1.6}, "c": {"300 K": 0.033, "600 K": 0.51, "900 K": 1.7}}, "undoped_carriers_of_each_sign_per_cm3": {"300 K": 2.5e+17, "600 K": 4.5e+18, "900 K": 1.8e+19}, "fermi_level_below_the_valence_band_top_eV": {"300 K": [-0.03, 0.03, 0.14, 0.37], "600 K": [-0.07, -0.03, 0.11, 0.36], "900 K": [-0.09, -0.07, 0.06, 0.33]}, "conductivity_mass_in_electron_masses": {"300 K": [0.38, 0.45, 0.61, 0.75], "600 K": [0.55, 0.56, 0.63, 0.77], "900 K": [0.65, 0.65, 0.68, 0.82]}, "seebeck_mass_in_electron_masses": {"300 K": [0.34, 0.42, 0.82, 1.5], "600 K": [0.69, 0.71, 0.94, 1.4], "900 K": [0.98, 0.99, 1.1, 1.4]}, "highest_power_factor_over_relaxation_time_1e10_W_per_m_K2_s": {"300 K": 7.4, "600 K": 25, "900 K": 44}, "doping_at_that_power_factor_per_cm3": {"300 K": 9e+20, "600 K": 9e+20, "900 K": 8e+20}, "seebeck_coefficient_at_that_power_factor_microvolt_per_K": {"300 K": 46, "600 K": 89, "900 K": 124}, "with_a_coefficient_of_at_least_100_microvolt_per_K": {"highest_power_factor_over_relaxation_time_1e10_W_per_m_K2_s": {"300 K": 5.2, "600 K": 25}, "doping_at_that_power_factor_per_cm3": {"300 K": 1e+20, "600 K": 6e+20}, "seebeck_coefficient_at_that_power_factor_microvolt_per_K": {"300 K": 101, "600 K": 101}}, "gap_of_these_bands_eV": 0.16}, "structure": {"cell": {"a": 5.917, "c": 11.634}, "sites": [["Cu", "2a", 0, 0, 0], ["Al", "2c", 0, 0.5, 0.25], ["Ge", "2b", 0, 0, 0.5], ["Te", "8g", 0.2287, 0.2659, 0.8679]], "relaxed_in": "r²SCAN+rVV10", "starting_structure": "a calculated one, made by putting other elements into a structure from the Materials Project or the Crystallography Open Database and relaxing it with the learned potential PET-OMat"}, "ground_state": {"method": "r²SCAN+rVV10", "program": "dft", "energy_above_hull_meV_per_atom": 0, "magnetic_order": "none"}, "notes_on_the_results": {"notes": ["The undoped crystal's own electrons and holes change the coefficient by 10 μV/K or more up to 10¹⁸ per cm³ at 300 K, up to 10¹⁹ at 600 K and up to 10²⁰ at 900 K, and the second set's often at heavier doping and lower temperature too. Those values hang on the gap, and on giving electrons and holes the same relaxation time. r²SCAN usually makes a gap too narrow. HSE06 gives these bands a gap of 0.56 eV.", "The bands have a gap of 0.16 eV, against a gap of 0.36 eV without spin–orbit coupling.", "Within 0.3 eV of their top, the valence bands have maxima at Γ (one valley) and at Γ (one valley, 0.15 eV lower).", "The undoped values hang on the gap, and the coefficient above all on the assumption that electrons and holes have the same relaxation time. At 600 and 900 K the two sets disagree even in its sign, so the bands alone don't settle it.", "The highest power factor is sought among the dopings of 10¹⁷ to 10²¹ per cm³ that give the coefficient the carriers' own sign, and leave the Fermi level within 0.5 eV of the gap. At 300 and 600 K its coefficient is under 100 μV/K in size, so the carriers' own conduction of heat would leave a poor thermoelectric."]}, "run_times": {"this_property": ["r²SCAN single point, 2 runs (7 atoms): 5 s (4×4×4 k-mesh) and 15 s (200 k-points) on 4 vCPUs.", "r²SCAN single point with band energies, 2 runs (7 atoms, 128 k-points): 8 s (bands at 6 k-points) and 31 s (bands at 97 k-points) on 4 vCPUs (Intel Xeon 6975P-C).", "r²SCAN+SOC single point with band energies (7 atoms, 5×5×5 k-mesh, bands at 34 k-points): 80 s on 4 vCPUs (Intel Xeon Platinum 8488C).", "r²SCAN+SOC single point with band energies, 3 runs (7 atoms, 5×5×5 k-mesh): from 16 s (bands at 3 k-points) to 48 s (bands at 110 k-points) on 16 vCPUs, summing to 81 s.", "BoltzTraP2, band interpolation and Boltzmann transport (7 atoms, 8 bands, 183 irreducible k-points): 11 s on 4 vCPUs (AMD EPYC).", "BoltzTraP2, band interpolation and search for valleys (7 atoms, 8 bands, 183 irreducible k-points): 10 s on 4 vCPUs (Intel Xeon).", "Together these used 32 vCPU-minutes."]}}